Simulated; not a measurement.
{"formula": "TaGa2Al", "space_group": "I-4m2", "property": "electron–phonon coupling and superconductivity", "method": {"name": "Harmonic phonons and their coupling to the electrons by linear response in r²SCAN, without spin–orbit coupling, and then the isotropic Eliashberg equations, with an assumed μ* of 0.13, the conventional value (arXiv:cond-mat/9604124), which we take at the phonons' root mean square energy", "program": "dft", "known_error": "In our tests on 39 superconductors it gave 0.3 to 5.5 times the measured transition temperature, and typically 1.3 times, on 20 its λ was typically 1.5 times the value inferred from experiment, and a few metals that hardly superconduct, or don't, got transitions of up to 12 K."}, "notes": ["The mesh of phonons stands for a supercell 11 Å wide. The electrons' smearing of 0.4 eV, with which the phonons were calculated, can hide a weak charge-density wave. For the sums over the Fermi surface, the phonons and their coupling were interpolated onto a much denser mesh.", "Spin–orbit coupling is left out, which may matter with Ta.", "A transition temperature of zero means that none was found down to 0.1 K."], "caution": "Some of these results are doubtful; see the notes after them.", "values": {"electron_phonon_coupling_lambda": 0.12, "lambda_by_the_element_that_moves": {"Ta": 0.03, "Ga": 0.06, "Al": 0.03}, "three_lowest_branches_share_of_lambda_percent": 21, "most_strongly_coupled_share_of_the_zone_that_gives_half_of_lambda_percent": 5, "superconducting_temperature_K": 0.0, "superconducting_temperature_at_other_mu_star_K": {"0.10": 0, "0.16": 0}, "superconducting_temperature_anisotropic_K": 0.0, "sommerfeld_coefficient_with_phonon_enhancement_mJ_per_K2_per_mol_of_formula_units": 1.7, "states_of_both_spins_at_fermi_level_per_eV_per_atom": 0.16, "plasma_energy_eV": 2.2, "root_mean_square_fermi_speed_1e6_m_per_s": 0.41, "coupling_weighted_logarithmic_mean_phonon_energy_meV": 20, "coupling_weighted_root_mean_square_phonon_energy_meV": 25, "lambda_times_mean_square_phonon_energy_meV2": 75, "phonon_energy_below_which_half_of_lambda_lies_meV": 21, "highest_phonon_energy_meV": 41}, "structure": {"cell": {"a": 3.792, "c": 8.642}, "sites": [["Ta", "2a", 0, 0, 0], ["Ga", "2b", 0, 0, 0.5], ["Ga", "2c", 0, 0.5, 0.25], ["Al", "2d", 0, 0.5, 0.75]], "relaxed_in": "r²SCAN", "starting_structure": "a calculated one from the Alexandria database"}, "ground_state": {"method": "r²SCAN", "program": "dft", "energy_above_hull_meV_per_atom": 0, "magnetic_order": "none"}, "notes_on_the_results": {"notes": ["The density of states is averaged over much less than 0.1 eV, and a mean over that range differs from it.", "With an eighth of the points on the mesh for the Fermi surface, λ comes out 1% higher. The full mesh's density of states is within 3% of the converged one. The phonons' own mesh wasn't refined. The phonons were calculated directly at none of the wavevectors that would double the primitive cell, so an instability there could be missed."]}, "run_times": {"this_property": ["r²SCAN single point (4 atoms, 147 k-points): 6 s on 4 vCPUs (Intel Xeon).", "r²SCAN relaxation (4 atoms, 600 k-points, 3 steps): 6 s on 4 vCPUs (Intel Xeon).", "r²SCAN relaxation (4 atoms, 3,888 k-points, 3 steps): 9 s on 16 vCPUs (Intel Xeon).", "r²SCAN DFPT electron–phonon coupling with its ground state, Boltzmann resistivity and Eliashberg equations (4 atoms, 9×9×9 k-mesh, 3×3×3 q-mesh, 22×22×22 fine k- and q-mesh): 7.1 min on 16 vCPUs (AMD EPYC).", "Together these used 2.0 vCPU-hours."]}}